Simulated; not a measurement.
{"formula": "LaCo6Si6", "space_group": "P6/mmm", "property": "optical response and colour of a metal", "method": {"name": "r²SCAN", "program": "dft", "known_error": "In our tests on 21 metals, its reflectance near 633 nm missed the measured one by 4 percentage points in the median, but by 19 to 28 in copper, TiN and AuAl₂, and in an earlier test by 38 in VN."}, "notes": ["The spectrum is that of independent particles, without local fields or spin–orbit coupling. The free electrons' damping isn't calculated, but taken as 0.1 eV. The transitions between bands are smeared by 0.1 eV, and their lifetimes, which would smooth peaks and dips, are left out.", "A reflectance is a flat surface's at normal incidence, and the colour is that of its mirror reflection in daylight. They and ε are means over polarisations. The film is free-standing and has that mean ε, and the sunlight is AM1.5G. The sphere is far smaller than the wavelength, and a value for a range is a mean over photon energy. The dip is the lowest clear local minimum from 390 to 750 nm, and its place is only rough.", "r²SCAN misplaces the f levels of La, so the transitions from or to them are unreliable.", "The lowest plasmon is taken as the first energy at which ε₁ rises through zero with an ε₂ under 2, or under 5 if that zero is sharp. The strongest peak of energy loss can lie far higher. Over 8 eV ε₁ often grazes zero, so the plasmon can be many eV wide, and another zero could have counted. Its energy hasn't been tested against measurement.", "The remaining notes are on the crystal's structure and ground state.", "r²SCAN puts the magnetic metals Cr, Fe and Co too low in energy beside many of their compounds, so one that has been made can seem unstable, most of all where that element is among its competing phases."], "values": {"unscreened_plasma_energy_of_free_electrons_eV": 3.51, "least_unscreened_plasma_energy_over_polarisations_eV": 1.85, "polarisation_of_plasmon_and_onset": "along c", "lowest_plasmon_eV": 16.78, "interband_onset_eV": null, "reflectance_percent": {"450 nm": 44, "550 nm": 42, "633 nm": 38, "650 nm": 40}, "permittivity_at_633_nm": {"ε1": 4.1, "ε2": 11}, "dip_in_reflectance": {"wavelength_nm": 620, "reflectance_percent": 37}, "interband_ε2": {"0.5 eV": 55, "0.75 eV": 26, "1 eV": 24, "1.25 eV": 25, "1.5 eV": 27, "2 eV": 10, "3 eV": 14, "5 eV": 16}, "colour_CIELAB": {"L*": 70, "a*": -3, "b*": -4, "C*": 5}, "sunlight_absorbed_by_an_opaque_piece_percent": 47, "daylight_through_a_10_nm_film_percent": 32, "width_of_hyperbolic_range_eV": 0.38, "absorption_of_a_small_sphere_in_water_um2_per_um3": {"400 to 700 nm": 13, "700 to 1350 nm": 5.3}, "mean_interband_ε2_from_800_to_2500_nm": 28}, "structure": {"cell": {"a": 4.97, "c": 7.651}, "sites": [["La", "1a", 0, 0, 0], ["Co", "6i", 0.5, 0, 0.2567], ["Si", "2c", "1/3", "2/3", 0], ["Si", "2d", "1/3", "2/3", 0.5], ["Si", "2e", 0, 0, 0.3524]], "relaxed_in": "r²SCAN", "starting_structure": "a guess, made by putting other elements into a known structure and scaling its cell"}, "ground_state": {"method": "r²SCAN", "program": "dft", "energy_above_hull_meV_per_atom": 259, "magnetic_order": "none"}, "notes_on_the_results": {"notes": ["The free electrons' plasma energy is 3.51 eV (1.9 across c and 5.5 along c). The plasmon is given for light polarised along c, where the crystal conducts best. That polarisation's ε₁ first rises through zero at 1.82 eV, but with an ε₂ of 8.7 that is too damped to count as a plasmon. The lowest zero that is sharp, or has little loss, is the plasmon at 16.78 eV.", "Up to 8 eV, the mean ε₂ of the transitions between bands has local peaks of 15 at 2.5 eV and 16 at 4.8 eV. For light polarised along c, the ε₂ of the transitions between bands is already over 1 at 0.3 eV, the lowest energy that is looked at, so no onset is given. A clear window, in which it stays under 1 just above the plasmon, is looked for only where the plasmon lies under 5 eV.", "Between 0.5 and 5 eV, a small sphere of it in water absorbs with its most prominent peak at 1.84 eV, where its cross-section for each volume is 15 μm² per μm³ and ε is 0.61 + 8.8i. By 5 eV that cross-section has risen further, to 32. The sphere's plasmon needs ε₁ near −3.5 and a small ε₂.", "From 0.63 eV to 1.01 eV the crystal is hyperbolic: ε₁ is negative for one polarisation and positive for another, and in both larger in size than ε₂. The loss matters least at 0.88 eV, where ε is 26 + 21i across c and −58 + 31i along c. Its lower end is set by the positive ε₁, and just beyond it ε is 21 + 21i across c. Its upper end is set by the positive ε₁, and just beyond it ε is 26 + 26i across c."]}, "run_times": {"this_property": ["r²SCAN single point with independent-particle optics (13 atoms, 486 k-points, 165 bands, k·p interpolation between the k-points): 1.7 min on 4 vCPUs (AMD EPYC)."]}}